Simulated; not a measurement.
{"formula": "Ba2Ag3AlSn4", "space_group": "P-4m2", "property": "relaxed structure and formation energy", "method": {"name": "r²SCAN", "program": "dft", "known_error": "On alloys and other crystals with few anions or none in our tests, it missed measured formation enthalpies by 0.05 eV per atom and volumes by 1.5% on average. Its competing phases and elements may have used any of our builds. Put on one zero, their energies agreed within 0.13 meV per atom in nine of ten, but about one magnetic run in fifty ended in another state."}, "notes": ["A learned potential took the relaxation's first steps, and DFT finished it. No distortion of lower symmetry was looked for, except any that an order of spins or orbitals brings, so the crystal may be unstable against one.", "The values with spin–orbit coupling rest on a further run, with no atom moved. All the others leave it out.", "The hull is built from a list of measured and predicted phases of these elements, in the same method. Most of those were relaxed by a learned potential and then loosely by DFT, which in a few left the potential's cell as it was.", "In our tests the cohesive energies of 22 transition metals missed by 0.4 eV per atom on average, and a compound carries its elements' errors in proportion.", "The states at the Fermi level are averaged over about 0.1 eV.", "A label such as Ag1 counts that element's sites, in the structure's order.", "The formation energy is relative to bcc Ba, fcc Ag, fcc Al and grey Sn.", "Our list of phases has no other structure of this formula, so none was compared.", "r²SCAN puts grey tin, the reference for Sn, about 0.1 eV per atom too far below white tin, the metal (against the real difference in Mehl et al., arXiv:2010.07168). So a metal's formation energy can be about 0.1 eV too high for each Sn atom, as our fit to measured intermetallics also finds, with a wide scatter. That changes its energy above the hull only where elemental Sn is a competing phase."], "structure": {"cell": {"a": 4.7, "c": 12.071}, "sites": [["Ba", "2g", 0, 0.5, 0.2464], ["Ag", "1a", 0, 0, 0], ["Ag", "2g", 0, 0.5, 0.638], ["Al", "1b", 0.5, 0.5, 0], ["Sn", "1c", 0.5, 0.5, 0.5], ["Sn", "1d", 0, 0, 0.5], ["Sn", "2g", 0, 0.5, 0.8686]], "relaxed_in": "r²SCAN", "before_relaxation": {"source": "a calculated one from the Alexandria database", "space_group": "P-4m2", "cell": {"a": 4.757, "c": 12.057}, "sites": [["Ba", "2g", 0, 0.5, 0.2461], ["Ag", "1a", 0, 0, 0], ["Ag", "2g", 0, 0.5, 0.6369], ["Al", "1b", 0.5, 0.5, 0], ["Sn", "1c", 0.5, 0.5, 0.5], ["Sn", "1d", 0, 0, 0.5], ["Sn", "2g", 0, 0.5, 0.8685]]}}, "values": {"formation_energy_eV_per_atom": -0.428, "energy_above_hull_meV_per_atom": 15, "cohesive_energy_eV_per_atom": 3.36, "band_gap_eV": 0.0, "states_at_fermi_level_per_eV_per_atom": 0.41, "unenhanced_sommerfeld_coefficient_mJ_per_K2_per_mol_of_atoms": 0.97, "density_g_per_cm3": 6.85, "volume_Å3_per_atom": 26.67, "magnetic_order": "none", "formation_energy_with_spin_orbit_eV_per_atom": -0.429, "band_gap_with_spin_orbit_eV": 0.0, "states_at_fermi_level_with_spin_orbit_per_eV_per_atom": 0.41, "dimensions_of_bonding": 3, "is_polar": false, "nearest_neighbours_Å": {"Ag–Sn": 2.78, "Al–Sn": 2.84, "Ba–Sn": 3.6}, "neighbours": {"Ba": "8 Sn (4 at 3.60 and 4 at 3.86 Å), 6 Ag (4 at 3.60 and 2 at 3.79 Å) and 2 Al at 3.79 Å [1 more Sn at 4.56 Å]", "Ag1": "4 Sn at 2.84 Å, 4 Al at 3.32 Å and 4 Ba at 3.79 Å", "Ag2": "5 Sn (1 at 2.78 and 4 at 2.88 Å) and 4 Ba at 3.60 Å", "Al": "4 Sn at 2.84 Å, 4 Ag at 3.32 Å and 4 Ba at 3.79 Å", "Sn1 and Sn2": "4 Ag at 2.88 Å, 4 Sn at 3.32 Å and 4 Ba at 3.86 Å [distorted cuboctahedron]", "Sn3": "3 Ag (1 at 2.78 and 2 at 2.84 Å), 2 Al at 2.84 Å and 4 Ba at 3.60 Å"}, "lowest_mixture_of_other_formulas": [{"formula": "BaSn2", "space_group": "P-3m1", "share_of_atoms": 0.6, "formation_energy_eV_per_atom": -0.696, "structure_is_from": "the Materials Project"}, {"formula": "Ag3Al", "space_group": "R3", "share_of_atoms": 0.4, "formation_energy_eV_per_atom": -0.064, "structure_is_from": "the Materials Project"}], "energy_above_that_mixture_meV_per_atom": 15}, "notes_on_the_results": {"notes": ["No lower state came from starting with parallel spins."]}, "run_times": {"relaxation_and_ground_state": ["The learned potential PET-MAD, first guess at the structure, which DFT may not use (10 atoms): 10 s on 4 vCPUs (AMD EPYC).", "r²SCAN single point, 5 runs (10 atoms): from 11 s (128 k-points, light settings) to 25 s (128 k-points, spin-polarised, light settings) on 4 vCPUs (AMD EPYC), summing to 92 s.", "r²SCAN relaxation, 2 runs (10 atoms): 13 s (144 k-points, 6 steps) and 20 s (324 k-points, 5 steps) on 16 vCPUs (AMD EPYC).", "r²SCAN single point with band energies (10 atoms, 196 k-points, bands at 104 k-points): 17 s on 16 vCPUs (AMD EPYC).", "r²SCAN single point with density of states (10 atoms, 72 k-points, 576-point k-mesh for the density of states): 27 s on 4 vCPUs (AMD EPYC).", "r²SCAN+SOC single point with density of states (10 atoms, 72 k-points, 576-point k-mesh for the density of states): 31 s on 16 vCPUs (AMD EPYC).", "Together these used 30 vCPU-minutes."]}}